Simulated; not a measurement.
{"formula": "SrRhPt", "space_group": "Imma", "property": "surface energy and work function", "of": {"face": "(0 0 1)", "terminations": ["2 Pt, with Sr at 0.96 Å beneath it as cut", "Sr, with 2 Rh at 0.98 Å beneath it as cut"]}, "method": {"name": "r²SCAN on a slab", "program": "dft", "known_error": "In our r²SCAN tests, work functions were 0.2 eV too low on average and up to 0.7 (37 faces of 16 crystals), and five elements' mean surface energies within 21% of measurement; compounds' are untested."}, "notes": ["The surface stress is rough: in our test on one face of a metal, it went from 0.8 to 1.9 N/m with the mesh and the thickness.", "The cut breaks 20.1 Sr–Pt (3.20 to 3.22 Å), 13.4 Rh–Pt (2.74 Å), 13.4 Sr–Rh (3.21 Å) and 6.7 Sr–Sr (3.35 Å) bonds per nm², for the two new faces together.", "The slab's two sides differ, so its energy and stress are their means, and any pair of numbers is in the order of the terminations.", "The slab is bare and stoichiometric. A learned potential (PET-OMat) chose its cut and starting positions, from which r²SCAN relaxed it, with its middle held. A reconstruction may have been missed, and no other thickness was tried.", "The values leave out spin–orbit coupling."], "values": {"mean_surface_energy_J_per_m2": 1.46, "work_function_eV": [4.07, 2.56], "mean_tensile_surface_stress_averaged_over_directions_N_per_m": 1.7, "outer_atoms_move_out_from_slab_middle_A": [{"Pt": -0.22}, {"Sr": 0.11}]}, "structure": {"cell": {"a": 5.46, "b": 5.47, "c": 7.77}, "sites": [["Sr", "4e", 0, 0.25, 0.6241], ["Rh", "4c", 0.25, 0.25, 0.25], ["Pt", "4a", 0, 0, 0]], "relaxed_in": "r²SCAN", "starting_structure": "a calculated one from the Alexandria database", "slab": {"atoms": 24, "thickness_A": 15.5, "surface_cell": {"a": 5.46, "b": 5.47, "gamma": 90.0}}}, "ground_state": {"method": "r²SCAN", "program": "dft", "energy_above_hull_meV_per_atom": 0, "magnetic_order": "none"}, "notes_on_the_results": {"notes": ["Another cut of this face gives 1.41 J/m²."]}, "run_times": {"this_property": ["The learned potential PET-OMat, first guess at the structure, which DFT may not use (6 atoms): 9 s on 4 vCPUs (AMD EPYC).", "The learned potential PET-OMat, screening and relaxations of candidate slabs, 3 runs (at most 112 atoms): from 45 s (1 face) to 4.3 min (12 faces) on 16 vCPUs (AMD EPYC), summing to 6.1 min.", "r²SCAN relaxation in a fixed cell, 7 runs (cell with vacuum): from 40 s (36 atoms, 28 k-points, 5 steps) to 1.7 min (48 atoms, 28 k-points, 5 steps) on 16 vCPUs, summing to 7.8 min.", "r²SCAN single point, 12 runs: from 21 s (18 atoms, 100 k-points, cell with vacuum) to 2.0 min (48 atoms, 60 k-points, cell with vacuum) on 16 vCPUs, summing to 9.8 min.", "r²SCAN single point, 2 runs (6 atoms, 1,500 k-points): 55 to 86 s each on 4 vCPUs (Intel Xeon).", "Together these used 6.5 vCPU-hours.", "These runs were for 7 cuts of its faces together."]}}